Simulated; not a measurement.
{"material": "amorphous Hf₅₉Si₄₁ oxide", "nominal_atomic_percent": {"Hf": 19.67, "O": 66.67, "Si": 13.67}, "how_its_cells_were_made": "The learned potential PET-MAD-S 1.6 cooled 6 melts of about 102 atoms (starting temperature 4200 to 4500 K) at 91 to 98 K/ps, with its pressure corrected to DFT's, to 45% of their starting temperature, and then to 300 K in a few ps. VASP, in r²SCAN+rVV10 without spin, then relaxed each glass's atoms and volume at 0 K. Springs kept the hot anions from pairing. So fast a quench leaves more disorder than a real glass has, and the composition may really crystallise or unmix.", "cell": "Number 3 of 6. One cell's values scatter about the glass's.", "atoms_in_the_cell": {"Hf": 20, "O": 68, "Si": 14}, "structure": {"method": "A learned potential's quench, last relaxed in r²SCAN+rVV10 by our DFT code.", "cubic_cell_side_angstrom": 11.128, "positions_angstrom": {"Hf": [[1.41, 5.59, 10.65], [10.12, 3.02, 10.62], [3.23, 5.49, 7.76], [2.0, 2.3, 5.71], [4.29, 5.08, 0.71], [8.16, 3.98, 8.4], [10.79, 8.14, 10.72], [8.84, 7.89, 2.18], [0.13, 10.89, 9.13], [1.66, 3.74, 2.19], [3.93, 1.51, 2.52], [5.91, 7.02, 3.15], [5.86, 9.92, 6.73], [7.65, 5.93, 11.02], [9.92, 11.11, 0.81], [2.63, 8.82, 9.17], [6.08, 6.83, 8.29], [7.2, 1.64, 5.44], [8.22, 10.25, 3.91], [0.46, 8.58, 3.51]], "O": [[3.59, 3.3, 1.45], [9.68, 10.03, 10.32], [1.01, 2.92, 7.34], [4.12, 1.94, 8.44], [6.35, 0.34, 9.86], [6.27, 7.55, 10.15], [9.73, 8.83, 4.04], [8.75, 9.93, 1.93], [3.81, 10.97, 3.68], [7.72, 5.86, 8.96], [5.21, 4.84, 7.86], [4.07, 7.24, 8.48], [6.25, 9.56, 0.67], [7.17, 3.26, 1.86], [10.91, 1.22, 10.49], [3.42, 3.67, 6.76], [2.17, 0.97, 1.55], [7.54, 6.34, 1.97], [4.52, 8.76, 5.86], [8.54, 1.94, 9.29], [1.78, 7.54, 10.57], [6.54, 10.81, 5.01], [2.3, 8.86, 4.65], [4.44, 8.31, 3.3], [9.24, 5.66, 4.39], [10.67, 6.19, 10.4], [10.54, 0.49, 7.51], [5.07, 0.76, 1.09], [7.66, 0.75, 0.82], [3.02, 6.52, 6.05], [5.98, 4.9, 10.97], [3.31, 5.11, 10.04], [9.56, 2.11, 1.36], [6.41, 2.82, 8.55], [7.03, 0.54, 7.39], [2.25, 9.42, 2.29], [10.2, 3.95, 8.64], [4.04, 9.1, 10.57], [0.47, 8.94, 9.01], [0.62, 3.76, 0.39], [8.0, 4.89, 6.65], [0.46, 6.84, 4.37], [1.29, 5.29, 8.43], [4.96, 7.13, 1.12], [2.22, 8.73, 7.23], [4.44, 10.43, 8.03], [0.08, 10.73, 2.5], [0.18, 1.6, 5.23], [5.67, 2.55, 6.21], [0.36, 4.38, 3.59], [10.9, 7.91, 1.76], [0.81, 10.14, 0.21], [8.0, 1.21, 3.37], [2.53, 2.64, 3.76], [7.32, 3.82, 4.37], [2.84, 0.75, 6.5], [7.23, 8.52, 3.38], [8.54, 4.19, 10.66], [9.09, 0.1, 5.41], [11.01, 4.99, 6.2], [6.82, 8.37, 7.38], [2.22, 11.05, 8.99], [2.24, 5.5, 1.46], [5.46, 2.33, 3.58], [8.89, 2.37, 6.39], [6.64, 6.27, 4.86], [8.81, 7.69, 0.21], [5.32, 4.97, 2.77]], "Si": [[5.3, 8.36, 0.07], [1.46, 10.69, 1.59], [10.85, 5.44, 4.63], [7.11, 1.32, 8.82], [3.39, 9.46, 3.52], [7.83, 5.22, 5.11], [0.28, 4.3, 7.6], [8.04, 1.92, 1.91], [6.22, 3.67, 3.14], [3.04, 8.14, 6.01], [10.05, 1.19, 6.15], [3.4, 0.55, 8.01], [6.24, 0.02, 0.32], [4.91, 3.14, 7.52]]}}, "density": {"method": "The volume that VASP's r²SCAN+rVV10 gave after the learned potential's quench.", "known_error": "It was 4% from the measured density (root mean square) in 45 oxide glasses and dense films.", "g_per_cm3": 6.09}, "thermal_conductivity": {"method": "Calculated by the harmonic theory of Allen and Feldman, in r²SCAN+rVV10 without spin, by our plane-wave PAW DFT code. That relaxed the cell's atoms again at its volume, to 0.003 eV/Å, and found its force constants by perturbation theory, at 500 eV and Γ. They were interpolated to 4×4×4 wavevectors, with the long-ranged forces of the Born charges. A mode's diffusivity sums its couplings to the others by the heat flux, and we gave that sum's delta function a Gaussian's standard deviation of 1.3 meV, which is four spacings of the lower half of the modes. The modes have Bose–Einstein statistics, and the structure is frozen at every temperature. Anharmonicity, the long free paths of sound waves, any electrons' heat and a film's interfaces are left out.", "known_error": "It usually reads low, and it failed its check on films. For about 55 bulk oxide glasses at room temperature, it gave a median 0.8 of the measured value, and 0.65 to 1.1 for eight in ten. About a quarter of those were measured as diffusivities, which we multiplied by our own heat capacities. For 19 oxide and nitride films the median was 0.8 too, but that range was 0.5 to 1.6, and it predicted the changes between one laboratory's films no better than assuming none. In–Zn and In–Ga–Zn oxides read 0.45 to 0.75, and no oxide of Hf or Zr could be checked. Other temperatures are nearly unchecked, and the cold values can be much lower still, as Si₃N₄'s was at 100 K.", "at_300_k_w_per_m_k": 0.601, "along_x_y_and_z_at_300_k_w_per_m_k": [0.624, 0.586, 0.592], "by_temperature_w_per_m_k": {"100 K": 0.31, "150 K": 0.417, "200 K": 0.497, "250 K": 0.556, "300 K": 0.601, "400 K": 0.661, "500 K": 0.697, "600 K": 0.72}}, "dielectric_response": {"method": "Perturbation theory in r²SCAN+rVV10 by our DFT code, on a shifted 2×2×2 mesh, with the ions' part from the harmonic modes at Γ. One soft mode can dominate that part in a cell.", "known_error": "These weren't themselves checked against measurements. In 356 oxide cells both constants were a median 2% above those of a method in VASP, whose static constant erred by about 25% against measured oxides. That one was 1.6 to 1.8 times too high for five of nine films with much La or Zr, and only 0.4 to 0.6 of the four highest measured constants, those of Nb₂O₅, SrTa₂O₆, LaLuO₃ and a bismuth borate.", "electronic_dielectric_constant": 3.26, "static_dielectric_constant": 10.9, "mean_born_charges_e": {"Hf": 4.66, "O": -2.1, "Si": 3.53}}, "run_times": ["r²SCAN+rVV10 relaxation, perturbation theory with a field and Allen–Feldman sums in our DFT code (102 atoms): 710 s on 16 vCPUs (AMD EPYC)."]}